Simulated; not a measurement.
{"formula": "LiLa2WO6", "space_group": "P2_1/c", "property": "Bader charges", "method": {"name": "r²SCAN+U (U = 3 eV on W), with Bader's analysis of the density", "program": "our DFT code", "known_error": "In our tests on over 100 crystals, our DFT code's and VASP's mean charges of an element differed by 0.01 e in the median, and by about 0.3 e at most, in perchlorates, where our DFT code's match a calculation with all the electrons."}, "notes": ["A Bader charge is not an oxidation state: in a salt it's usually smaller, and in an alloy it also counts how the atoms share the space.", "Our own script averages the atoms' charges, and gives any maximum of the density on a bond between two like atoms of a non-metal or metalloid to those atoms.", "The values leave out spin–orbit coupling.", "The remaining notes are on the crystal's structure and ground state.", "The gap in r²SCAN+U may be too narrow, but a U on Mo or W can also open a gap in a crystal that is really a metal.", "The magnetic orders were compared without spin–orbit coupling, which is strong on W, and can change which is lowest.", "r²SCAN+U can choose the wrong magnetic order, or give one to a crystal that really has none.", "A U can give moments to a compound with one d electron that really has none, as it does the metal SrVO₃, and VO₂, whose ions really pair."], "caution": "The crystal's structure or ground state is in some doubt; see the notes after the results.", "structure": {"cell": {"a": 5.643, "b": 5.664, "c": 9.716, "beta": 125.35}, "sites": [["Li", "2a", 0, 0, 0], ["La", "4e", 0.2403, 0.0546, 0.7485], ["W", "2d", 0.5, 0, 0.5], ["O", "4e", 0.1705, 0.1884, 0.4583], ["O", "4e", 0.255, 0.718, 0.4472], ["O", "4e", 0.3488, 0.0158, 0.2586]], "relaxed_in": "r²SCAN+U (U = 3 eV on W)", "starting_structure": "a calculated one from the Alexandria database"}, "values": {"mean_charges_e": {"Li": 0.91, "La": 2.16, "W": 2.8, "O": -1.34}, "mean_basin_volumes_Å3": {"Li": 3.0, "La": 17.7, "W": 9.2, "O": 13.2}}, "ground_state": {"method": "r²SCAN+U", "program": "our DFT code", "energy_above_hull_meV_per_atom": 26, "magnetic_order": "antiferromagnetic"}, "notes_on_the_results": {"notes": ["The remaining notes are on the crystal's structure and ground state.", "The lowest calculated mixture of competing phases rests on the fitted energy of W, with which that metal's compounds are usually off by 0.1 eV for each of its atoms, and seldom by over 0.3. Alloys and other metal-rich compounds of W are left out in r²SCAN+U, and one of them might lower the mixture."]}, "run_times": {"this_property": ["Our DFT code, r²SCAN+U single point with Bader charges (20 atoms, 150 k-points, spin-polarised): 1.8 min on 16 vCPUs (Intel Xeon)."]}}